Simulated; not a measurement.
{"formula": "Co5Ir3", "space_group": "Cmmm", "property": "magnetocrystalline anisotropy and orbital moments", "method": {"name": "r²SCAN with spin–orbit coupling, in the projected form, by second variation, summed by tetrahedra, without the spins' canting", "program": "dft", "known_error": "On 20 ferromagnetic metals in our tests, given their measured structures and orders, it had the measured easy direction for 16 and the anisotropy constant within a factor of two for 10, but another order can reverse its sign. r²SCAN has no unique form for spins that can tilt. On 60 random magnets with small cells, in the DFT code but with smearing, older PAW data and coarser k-meshes, the spin–orbit part in its multicollinear form, which we trust less, differed from the projected form's by a median of 21%, and had the other sign for 6."}, "notes": ["The anisotropy field is 2K/M, the magnetic hardness is √(K/μ₀M²), and the bound on the energy product is for a coercivity as large as that field.", "With so heavy an element, second variation can be a third off a self-consistent result.", "The anisotropy is for 0 K, and includes the dipolar energy. We haven't tested the orbital moments against measurements.", "An element's sites are numbered as they come in the structure.", "The remaining notes are on the crystal's structure and ground state.", "r²SCAN puts the magnetic metals Cr, Fe and Co too low in energy beside many of their compounds, so one that has been made can seem unstable, most of all where that element is among its competing phases.", "The magnetic orders were compared without spin–orbit coupling, which is strong on Ir, and can change which is lowest.", "r²SCAN can give a metal moments that are too large, or that the real one lacks, and can choose the wrong order."], "caution": "The crystal's structure or ground state is in some doubt; see the notes after the results.", "structure": {"cell": {"a": 7.272, "b": 7.444, "c": 3.697}, "sites": [["Co", "2a", 0, 0, 0], ["Co", "4e", 0.25, 0.25, 0], ["Co", "4h", 0.2478, 0, 0.5], ["Ir", "2b", 0.5, 0, 0], ["Ir", "4j", 0, 0.2409, 0.5]], "relaxed_in": "r²SCAN", "starting_structure": "a calculated one from the Alexandria database"}, "values": {"anisotropy_constant_MJ_per_m3": 17.6, "anisotropy_energy_meV_per_magnetic_atom": 2.2, "easy_axis": "a", "hard_axis": "b", "direction_is_clear_of_the_k_point_error": true, "anisotropy_field_T": 30, "magnetic_hardness_parameter": 3.19, "bound_on_the_energy_product_kJ_per_m3": 432, "spin_magnetisation_T": 1.47, "orbital_moments_μB": {"spins along a": {"Co1": 0.094, "Co2": 0.083, "Co3": 0.084, "Ir1": 0.096, "Ir2": 0.117}, "spins along c": {"Co1": 0.073, "Co2": 0.09, "Co3": 0.095, "Ir1": 0.13, "Ir2": 0.128}}}, "ground_state": {"method": "r²SCAN", "program": "dft", "energy_above_hull_meV_per_atom": 61, "magnetic_order": "ferromagnetic"}, "notes_on_the_results": {"notes": ["Spin–orbit coupling is added to the collinear state by second variation. In r²SCAN the spin moments within atomic spheres are Co1 2.10, Co2 2.15, Co3 2.16, Ir1 0.79, Ir2 0.78 μB. The magnetic atoms are taken to be those of Co1, Co2 and Co3.", "The easiest direction is a. Spins along c cost 2.20 meV per magnetic atom more, and along b, the hardest, 3.23. The barrier between the first two is K = 17.58 MJ/m³, to within about 0.41 from the k-points and how they are summed.", "In meV per magnetic atom, the energy along c less that along a is made of +2.24 from spin–orbit coupling in second variation with smearing, −0.04 from removing the smearing and −0.01 from the dipolar fields between the atoms (without a sample's shape). Half the change in each element's spin–orbit energy is Co −0.56, Ir +2.57. That splits what two elements cause together equally between them, and would add up to the first part if second order were exact.", "Orbital moments are means over a site's atoms, projected on orthogonalised (Löwdin) atomic orbitals, in second variation, and positive where parallel to the atom's spin.", "The dipolar part is summed over the spin density of the run without spin–orbit coupling. It leaves out each atom's field on itself, taking an atom to be all the points that lie nearest to it. With touching spheres as the atoms, it would be +0.00 meV per magnetic atom, in place of −0.01.", "In its projected form, r²SCAN sees the spin density only along the direction that is being tested, so a tilt of the spins away from that direction has no exchange field. Symmetry lets the spins cant when they lie along some of these directions. The projected form leaves out the energy of that canting, which can exceed the whole anisotropy, and reverse its sign.", "The finest k-mesh has 3,456 points. The directions' energies are summed on it by tetrahedra, which have no smearing but converge more slowly with the k-mesh. The density, the spin and orbital moments and the elements' shares have a Gaussian smearing of 0.1 eV. The PAW data and the cutoff, of 627 eV, are the defaults of the DFT code.", "The remaining notes are on the crystal's structure and ground state.", "Another structure of this formula, one from Alexandria in space group C2/c, lies 27 meV per atom below the crystal."]}, "run_times": {"this_property": ["r²SCAN single point (8 atoms, 432 k-points, spin-polarised): 49 s on 4 vCPUs (Intel Xeon).", "NumPy and SciPy, dipolar sum over the spin density: 5 s on 4 vCPUs (Intel Xeon).", "r²SCAN single point with force-theorem magnetic anisotropy, continued from the converged state (8 atoms, 432 k-points, 3,456-point k-mesh for the non-self-consistent bands, spin-polarised): 5.3 min on 4 vCPUs (Intel Xeon).", "Together these used 25 vCPU-minutes."]}}